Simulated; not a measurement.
{"formula": "Cu2Au6Al", "space_group": "Fmmm", "property": "optical response and colour of a metal", "method": {"name": "r²SCAN", "program": "dft", "known_error": "In our tests on 21 metals, its reflectance near 633 nm missed the measured one by 4 percentage points in the median, but by 19 to 28 in copper, TiN and AuAl₂, and in an earlier test by 38 in VN."}, "notes": ["The spectrum is that of independent particles, without local fields or spin–orbit coupling. The free electrons' damping isn't calculated, but taken as 0.1 eV. The transitions between bands are smeared by 0.1 eV, and their lifetimes, which would smooth peaks and dips, are left out.", "A reflectance is a flat surface's at normal incidence, and the colour is that of its mirror reflection in daylight. They and ε are means over polarisations. The film is free-standing and has that mean ε, and the sunlight is AM1.5G. The sphere is far smaller than the wavelength, and a value for a range is a mean over photon energy.", "r²SCAN puts the filled d bands of Cu and Au too high, so any transitions from them begin too low, in a true metal by some tenths of an eV.", "The lowest plasmon is taken as the first energy at which ε₁ rises through zero with an ε₂ under 2, or under 5 if that zero is sharp."], "caution": "The crystal's structure or ground state is in some doubt; see the notes after the results.", "structure": {"cell": {"a": 4.151, "b": 11.223, "c": 12.244}, "sites": [["Cu", "8i", 0, 0, 0.3293], ["Au", "8h", 0, 0.3502, 0], ["Au", "16m", 0, 0.1548, 0.1655], ["Al", "4a", 0, 0, 0]], "relaxed_in": "r²SCAN", "starting_structure": "a guess, made by putting other elements into another crystal's structure, and relaxing or resizing it with learned potentials"}, "values": {"unscreened_plasma_energy_of_free_electrons_eV": 7.49, "least_unscreened_plasma_energy_over_polarisations_eV": 7.07, "polarisation_of_plasmon_and_onset": "along a", "lowest_plasmon_eV": null, "interband_onset_eV": null, "reflectance_percent": {"450 nm": 51, "550 nm": 61, "633 nm": 82, "650 nm": 84}, "permittivity_at_633_nm": {"ε1": -13, "ε2": 5.4}, "interband_ε2": {"0.5 eV": 89, "0.75 eV": 39, "1 eV": 21, "1.25 eV": 12, "1.5 eV": 8.0, "2 eV": 4.7, "3 eV": 8.4, "5 eV": 5.6}, "plasmonic_quality_−ε1/ε2_at_633_nm": 2.4, "colour_CIELAB": {"L*": 84, "a*": 9, "b*": 12, "C*": 15}, "sunlight_absorbed_by_an_opaque_piece_percent": 22, "daylight_through_a_10_nm_film_percent": 45, "width_of_hyperbolic_range_eV": 0.0, "absorption_of_a_small_sphere_in_water_um2_per_um3": {"400 to 700 nm": 27, "700 to 1350 nm": 1.6}, "mean_interband_ε2_from_800_to_2500_nm": 29}, "ground_state": {"method": "r²SCAN", "program": "dft", "energy_above_hull_meV_per_atom": 0, "magnetic_order": "none"}, "notes_on_the_results": {"notes": ["The free electrons' plasma energy is 7.49 eV (7.9 along a, 7.1 along b and 7.5 along c). The plasmon is given for light polarised along a, where the crystal conducts best. That polarisation's ε₁ first rises through zero at 5.92 eV, but with an ε₂ of 4.7 that is too damped to count as a plasmon. With such a loss a zero counts only if its width is under a fifth of its energy, and this one's width is more than that energy. That polarisation has no plasmon up to 22 eV.", "Up to 8 eV, the mean ε₂ of the transitions between bands has a local peak of 8.6 at 2.8 eV. For light polarised along a, the ε₂ of the transitions between bands is already over 1 at 0.3 eV, the lowest energy that is looked at, so no onset is given.", "At 633 nm, depending on the polarisation, it reflects 84% along a, 78% along b and 83% along c, a contrast of 6 points.", "The absorption of a small sphere of it in water has no strong, clear peak between 0.5 and 5 eV, but rises to 73 μm² per μm³ by 5 eV. The sphere's plasmon needs ε₁ near −3.5 and a small ε₂.", "From 6.23 eV to 7.30 eV, ε₁ is negative for one polarisation and positive for another, and that is the widest of several such stretches. But to count as hyperbolic it has to be larger in size than ε₂ in both, and no such range is 0.05 eV wide. Within that stretch it comes nearest at 6.36 eV, where ε is −0.08 + 4.5i along a, 0.13 + 4.1i along b and −0.10 + 4.4i along c.", "The remaining notes are on the crystal's structure and ground state.", "Learned potentials relaxed some other structures of this formula and put them higher, and DFT didn't calculate them, so one may still be lower."]}, "run_times": {"this_property": ["r²SCAN single point with independent-particle optics (9 atoms, 648 k-points, 124 bands, k·p interpolation between the k-points): 2.2 min on 4 vCPUs (AMD EPYC)."]}}